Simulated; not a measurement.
{"formula": "CaAgAs", "space_group": "P4/nmm", "property": "electric field gradients and quadrupole couplings", "method": {"name": "r²SCAN", "program": "dft", "known_error": "In our tests on 74 crystals, 83 quadrupole couplings of various elements lay typically 10% from the measured ones, and within 25% four times in five, though small ones can be far off."}, "notes": ["The gradients are for atoms at rest. Vzz is the tensor's principal value of largest size. A coupling is the size of eQVzz/h, for the isotope's tabulated quadrupole moment Q (Stone, IAEA, INDC(NDS)-0833, 2021)."], "caution": "The crystal's structure or ground state is in some doubt; see the notes after the results.", "values": {"sites": {"Ca": {"Vzz_1e21_V_per_m2": 1.09, "asymmetry": 0.0, "isotope": "43Ca", "quadrupole_coupling_size_MHz": 1.08, "highest_NQR_line_MHz": 0.231}, "Ag": {"Vzz_1e21_V_per_m2": -1.43, "asymmetry": 0.0}, "As": {"Vzz_1e21_V_per_m2": 10.9, "asymmetry": 0.0, "Vzz_axis": "along c (towards a neighbouring Ca)", "isotope": "75As", "quadrupole_coupling_size_MHz": 82.2, "highest_NQR_line_MHz": 41.1}}}, "structure": {"origin_choice": 2, "cell": {"a": 4.26, "c": 7.242}, "sites": [["Ca", "2c", 0.25, 0.25, 0.3286], ["Ag", "2a", 0.75, 0.25, 0], ["As", "2c", 0.25, 0.25, 0.7445]], "relaxed_in": "r²SCAN", "starting_structure": "a calculated one from the Alexandria database"}, "ground_state": {"method": "r²SCAN", "program": "dft", "energy_above_hull_meV_per_atom": 51, "magnetic_order": "none"}, "notes_on_the_results": {"notes": ["By Löwdin's projections, As's p orbital along the axis of Vzz holds 1.36 electrons, and the two across it 1.47 each on average. These counts move charge from anions to cations, so they compare only between sites with like neighbours, and to about 0.03 electron. In our tests an imbalance of under 0.2 electron followed the gradient poorly.", "The remaining notes are on the crystal's structure and ground state.", "The crystal lies 51 meV per atom above another structure of this formula, a measured one (COD 7209305) in space group P-62m.", "In r²SCAN, a gap as narrow as this crystal's is often half the real one, or less."]}, "run_times": {"this_property": ["r²SCAN single point with electric field gradients (6 atoms, 294 k-points): 16 s on 4 vCPUs (Intel Xeon).", "r²SCAN single point (6 atoms, 294 k-points): 21 s on 4 vCPUs (Intel Xeon).", "Together these used 2.5 vCPU-minutes."]}}